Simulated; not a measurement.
{"series": "RuO(chd)* (chd is 1,3-cyclohexadiene, C6H8), on the clean faces of conductors", "what_changes": "the face", "about": "These values are gathered from the members' own records, and the series may have further members that aren't given here. A pair of members is compared in the methods that have both. The methods disagree on it if two put it in opposite orders, each by more than any stated margin, and it's otherwise too close to tell if one is within that margin. Signs are counted likewise. A percentage is null where the mean size is within the margin. Agreement between methods doesn't show that they're right.", "quantities": [{"quantity": "the energy of Ru(solid) + 6 CH4(g) + H2O(g) → RuO(chd)* + 9 H2(g), in eV", "methods_and_checks": ["Plane-wave PAW DFT. rev-vdW-DF2 made the structures and vibrations, from starts that learned potentials proposed, and r²SCAN+rVV10, optB88-vdW and RPBE are single points on those structures. optB88-vdW is close kin to rev-vdW-DF2, so their agreement shows little, and RPBE has no dispersion, so it binds large fragments too weakly. A star marks what is adsorbed. Each fragment is alone in its cell on a clean face, where a film that grows is crowded and rough. Energies are electronic, with no zero-point energy unless they say so. Against 9 binding energies of H, O and small molecules on Ru, Rh and Ir, derived from measurements, the mean absolute error was 0.33 eV (29% of the mean size) in rev-vdW-DF2, 0.49 (43%) in r²SCAN+rVV10, 0.33 (29%) in optB88-vdW and 0.29 (25%) in RPBE. In rev-vdW-DF2, all of them were too strong. RPBE's error is mostly that of NH₃ and two alkanes, which it binds too weakly or not at all. In rev-vdW-DF2, 7 differences between them of over 0.2 eV (0.61 on average) were 25% off, and 100% had the right sign. So rev-vdW-DF2 missed our pass mark (0.2 eV and 25%, with differences under 50% off and 85% right in sign). Trends between faces are barely tested. No measured case had a halogen, a precursor or a large ligand, or was on Mo or a compound. In all 26 whole reactions that were checked against tabulated enthalpies (of metal halides, carbonyls and RuO₄), all four methods put the way from the gaseous precursor to the film too far uphill, by a mean 1.6 to 1.9 eV a molecule (47% to 57% of the mean size). Their spread doesn't show this error, and how it's shared among the steps is unknown."], "members": [{"member": "Ru(0001)", "note": "It has a ring that lies on the slab, and holds its Ru by only one carbon, so it's well on the way to splitting.", "rev-vdW-DF2": 5.14, "r²SCAN+rVV10": 5.6, "optB88-vdW": 5.1, "RPBE": 7.71}, {"member": "Ru(10-11)", "rev-vdW-DF2": 4.41, "r²SCAN+rVV10": 4.83, "optB88-vdW": 4.36, "RPBE": 6.94}, {"member": "Ru(10-15)", "rev-vdW-DF2": 3.61, "r²SCAN+rVV10": 4.01, "optB88-vdW": 3.67, "RPBE": 6.25}], "agreement": {"margin": 0.05, "all methods but RPBE": {"on_each_member's_sign": {"agree": 3, "disagree": 0}, "on_each_pair's_order": {"agree": 3, "disagree": 0}}, "all methods": {"on_each_member's_sign": {"agree": 3, "disagree": 0}, "on_each_pair's_order": {"agree": 3, "disagree": 0}}, "r²SCAN+rVV10 against rev-vdW-DF2": {"on_each_member's_sign": {"agree": 3, "disagree": 0}, "on_each_pair's_order": {"agree": 3, "disagree": 0}, "mean_difference": 0.427, "mean_absolute_difference_as_percent_of_the_mean_size": 9.7, "mean_absolute_difference_in_changes_between_members_as_percent_of_their_mean_size": 3.9}, "optB88-vdW against rev-vdW-DF2": {"on_each_member's_sign": {"agree": 3, "disagree": 0}, "on_each_pair's_order": {"agree": 3, "disagree": 0}, "mean_difference": -0.01, "mean_absolute_difference_as_percent_of_the_mean_size": 1.1, "mean_absolute_difference_in_changes_between_members_as_percent_of_their_mean_size": 7.2}, "RPBE against rev-vdW-DF2": {"on_each_member's_sign": {"agree": 3, "disagree": 0}, "on_each_pair's_order": {"agree": 3, "disagree": 0}, "mean_difference": 2.58, "mean_absolute_difference_as_percent_of_the_mean_size": 58.8, "mean_absolute_difference_in_changes_between_members_as_percent_of_their_mean_size": 7.2}}}]}